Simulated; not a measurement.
{"formula": "Rb3NaIrO4", "space_group": "C2/c", "property": "altermagnetism and spin splitting", "method": {"name": "r²SCAN", "program": "dft", "known_error": "Its classing of a given order agreed with a second analysis for all 137 antiferromagnets in our tests, and r²SCAN overstated the largest splitting by 40% in the one metal that we set against photoemission (Yang et al., arXiv:2405.12575)."}, "notes": ["The remaining notes are on the crystal's structure and ground state.", "With spin–orbit coupling a gap in r²SCAN is usually too narrow, so it needn't be nearer the real one than the gap without.", "The magnetic orders were compared without spin–orbit coupling, which is strong on Ir, and can change which is lowest.", "r²SCAN can choose the wrong magnetic order, or give one to a crystal that really has none."], "caution": "The crystal's structure or ground state is in some doubt; see the notes after the results.", "structure": {"cell": {"a": 10.352, "b": 10.65, "c": 6.807, "beta": 94.34}, "sites": [["Rb", "4e", 0, 0.0991, 0.25], ["Rb", "8f", 0.1599, 0.4302, 0.407], ["Na", "4e", 0, 0.7789, 0.25], ["Ir", "4c", 0.25, 0.25, 0], ["O", "8f", 0.0844, 0.3271, 0.0198], ["O", "8f", 0.1647, 0.103, 0.8929]], "relaxed_in": "r²SCAN", "starting_structure": "a guess, made by putting other elements into another crystal's structure, and relaxing or resizing it with learned potentials"}, "values": {"is_altermagnet": true, "largest_spin_moment_within_a_sphere_μB": 1.16, "wave_type": "d", "mean_splitting_in_the_top_1_eV_of_filled_states_eV": 0.005, "mean_splitting_in_the_bottom_1_eV_of_empty_states_eV": 0.008, "largest_splitting_in_those_filled_states_eV": 0.027, "is_clearly_below_other_sorts_of_order": true, "best_other_order_less_best_altermagnet_meV_per_magnetic_atom": 0.7}, "ground_state": {"method": "r²SCAN", "program": "dft", "energy_above_hull_meV_per_atom": 2, "magnetic_order": "antiferromagnetic"}, "notes_on_the_results": {"notes": ["In the calculated order, spins are opposed in all of the Ir–Ir pairs at 5.98 Å and in all at 6.32 Å. The real crystal's pattern can be another.", "It is an altermagnet, of d-wave type. No translation or inversion takes one spin's atoms to the other's, but a twofold rotation does. So the two spins' bands are split, with a sign that changes across two surfaces through Γ. Of the orders that were searched, the best that isn't an altermagnet lies 0.7 meV per Ir higher. That compares the best order of each sort on the structure and k-points of the search's rougher runs, and so leaves out what each gains by relaxing. An order that alternates from cell to cell is no altermagnet. For each of the 5 distinct ways to double the cell, the one that is most like this order was also run, with no atom moved from this order's own relaxed structure. The lowest of those, which alternates across the (1 1 −1) planes, lies 1.8 meV per Ir higher. The energy that is given for the best other order counts the lowest of the doubled cells too.", "The splittings leave out spin–orbit coupling, and are between each band and the same band of the other spin at its k-point. A mean splitting is over a mesh of 251 k-points that is skewed to keep off the planes where symmetry allows no splitting. The largest splitting found in the top 1 eV of the filled states is 0.027 eV, between −0.51 and −0.48 eV from the valence top, at a point near k = (0.25, 0.33, −0.17). Bands are paired in order of energy, which understates a splitting where they cross. Here k is in the reciprocal axes of the conventional cell. Spin–orbit coupling can quench or turn the moments of Ir, so the real order is unsure.", "The remaining notes are on the crystal's structure and ground state.", "Without a U, the gap in r²SCAN of a compound with moments on an open d shell can be several times too narrow."]}, "run_times": {"this_property": ["r²SCAN single point with band energies (18 atoms, 120 k-points, bands at 125 k-points, spin-polarised): 61 s on 16 vCPUs (Intel Xeon).", "r²SCAN single point, 6 runs (spin-polarised): from 15 s to 51 s (both of those: 36 atoms, 32 k-points) on 16 vCPUs, summing to 3.2 min.", "Together these used 67 vCPU-minutes."]}}